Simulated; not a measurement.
{"formula": "La8FeIn2", "space_group": "C2/m", "property": "Bader charges", "method": {"name": "r²SCAN, with Bader's analysis of the density", "program": "our DFT code", "known_error": "In our tests on over 100 crystals, our DFT code's and VASP's mean charges of an element differed by 0.01 e in the median, and by about 0.3 e at most, in perchlorates, where our DFT code's match a calculation with all the electrons."}, "notes": ["Sites are numbered by element in the order of the structure's list, and are given only where an element's atoms differ by 0.05 e or more.", "A Bader charge is not an oxidation state: in a salt it's usually smaller, and in an alloy it also counts how the atoms share the space.", "Our own script averages the atoms' charges, and gives any maximum of the density on a bond between two like atoms of a non-metal or metalloid to those atoms.", "Electrons between the atoms, as in an electride, count as an atom's unless the density has a maximum there.", "The remaining notes are on the crystal's structure and ground state.", "r²SCAN puts the magnetic metals Cr, Fe and Co too low in energy beside many of their compounds, so one that has been made can seem unstable, most of all where that element is among its competing phases.", "r²SCAN can give a metal moments that are too large, or that the real one lacks, and can choose the wrong order."], "structure": {"cell": {"a": 18.845, "b": 5.673, "c": 6.974, "beta": 111.43}, "sites": [["La", "4i", 0.0882, 0, 0.7896], ["La", "4i", 0.1461, 0, 0.3732], ["La", "4i", 0.2879, 0, 0.8189], ["La", "4i", 0.4985, 0, 0.7792], ["Fe", "2a", 0, 0, 0], ["In", "4i", 0.3256, 0, 0.3353]], "relaxed_in": "r²SCAN", "starting_structure": "a calculated one from the Alexandria database"}, "values": {"mean_charges_e": {"La": 0.66, "Fe": -1.66, "In": -1.79}, "charges_of_unlike_sites_e": {"La1": 0.5, "La2": 0.75, "La3": 0.81, "La4": 0.57}, "mean_basin_volumes_Å3": {"La": 29.9, "Fe": 26.9, "In": 40.7}}, "ground_state": {"method": "r²SCAN", "program": "our DFT code", "energy_above_hull_meV_per_atom": 62, "magnetic_order": "antiferromagnetic"}, "run_times": {"this_property": ["Our DFT code, r²SCAN single point with Bader charges (22 atoms, 144 k-points, spin-polarised): 3.4 min on 16 vCPUs (AMD EPYC)."]}}